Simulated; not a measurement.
{"property": "adsorption energy", "adsorbate": "MoF6", "adsorbate_name": "molybdenum hexafluoride", "adsorbate_formula": "F6Mo", "surface": "bare RuAl(110)", "series": ["Adsorption of compounds of Mo on bare RuAl(110), changing the ligands", "Adsorption of the compounds MF6 on bare RuAl(110), changing the central atom M", "Adsorption of MoF6 on bare silicides and aluminides, changing the compound"], "definition": "The energy of the slab with one adsorbate, less those of the relaxed clean slab and the free adsorbate, so that a negative one means binding. It has no zero-point, thermal or spin–orbit term.", "method": "Plane-wave PAW DFT, with a dipole correction and Gaussian smearing of 0.2 eV, extrapolated to none. r²SCAN+rVV10 relaxed the slabs at a cutoff of 570 eV with a shifted 2×2 mesh, and their energies are single points with a Γ-centred 3×3 mesh. rev-vdW-DF2 and vdW-DF2 each relaxed the lowest structure and its references again, with no search of its own (so a looser form may be lower in it) and with the slab scaled to its own lattice, at 510 eV (570 for vdW-DF2). The free adsorbate is in a box, at Γ with 0.01 eV of smearing. The DFT code's cutoffs are the middle of a smooth edge, and its single points have its search for lower electronic states. The slab's runs have no spin, though r²SCAN+rVV10 would lower the clean one's free energy at this smearing by 0.04 eV by making it magnetic, which is probably an artefact.", "slab": "The slab was cut from the bulk crystal, with 4 atomic layers. The lowest 2 are held at the bulk's places. Its cell has 32 Ru and 32 Al, and one adsorbate on one side, which is 1.00 per nm².", "search": "The learned potential PET-MAD with D3 and another learned potential proposed poses from 240 starts and 48 further moves. DFT took a few steps in 13 trials, and went on to relax 2. The search was for the whole molecule, and didn't look for its reactions, whose products may lie much lower. Starts were put in contact, so a barrier may lie between the gas and a structure here.", "known_errors": "Against 16 measured energies of NH₃ and small organic molecules on Cu, Ag, Au and Pt, r²SCAN+rVV10 failed our check. It missed them by 0.22 eV on average (31% of their mean), always binding too strongly, and changes between like cases by 0.22 eV (42%). The other methods' errors in the energies were 11% in rev-vdW-DF2, 34% in vdW-DF2 and 55% in RPBE (4 cases). None of those adsorbates had F or Mo. Against the RPA on its own structures, on Cu, Ru, Mo and TiN, r²SCAN+rVV10 bound molecules more strongly by 0.42 eV on average (44%, in 38 cases), and atoms and radicals by 0.45 eV (12%, in 17). rev-vdW-DF2 did so by 21% and 13%. In 70 random cases, two searches that were at least as thorough as this one differed by over 0.05 eV in five (by up to 1.2 eV, or about 50%), and in a sixth only one of them found a minimum with the molecule whole. So a lower structure is missed in a few per cent or more. In 25 cases, 1.3 to 2 times the area moved the energy by 0.02 eV on average (1%), and 0.19 at most. On ten metallic faces two more held layers moved CO's and O's energies by 0.06 eV on average (2%), and by 0.13 at most.", "doubts": ["Some of these results are doubtful; see the notes after them."], "adsorption_energy_eV": {"r²SCAN+rVV10": -3.25, "rev-vdW-DF2": -2.78, "vdW-DF2": null}, "why_null": {"vdW-DF2": "It didn't keep this form in that functional. It is split into F4Mo (bonded to the surface's Al and Ru) and 2 × F (bonded to the surface's Al). Within the adsorbate 2 Mo–F bonds opened."}, "agreement": "The 2 functionals agree on the sign. They span 0.47 eV, or 14% of r²SCAN+rVV10's value.", "lower_product_from_another_start": {"about": "So in r²SCAN+rVV10 the whole adsorbate is at best metastable. The barrier to this wasn't calculated and may be high, and other products may lie lower.", "binding": "It is split into F5Mo (bonded to the surface's Al and Ru) and F (bonded to the surface's Al and Ru). Within the adsorbate 1 Mo–F bond opened.", "energy_from_the_same_zero_eV": {"r²SCAN+rVV10": -3.82, "rev-vdW-DF2": -3.29, "vdW-DF2": -3.33}}, "in_r²SCAN+rVV10": {"geometry": {"about": "A bond here is a distance within 0.4 Å of the sum of two covalent radii, or 0.3 Å with H.", "binding": "Its Mo is bonded to 1 Ru of the surface; 4 of its F are each bonded to 1 Al of the surface; 1 of its F is bonded to 1 Ru of the surface.", "bonds_to_the_surface": {"adsorbate Mo (which had bonds to 6 F) to surface Ru": {"ang": [2.29], "bond_index_ICOBI": [1.25]}, "adsorbate F (which had bonds to 1 Mo) to surface Al": {"ang": [1.81, 1.82, 1.85, 1.85], "bond_index_ICOBI": [0.41, 0.41, 0.36, 0.36]}, "adsorbate F (which had bonds to 1 Mo) to surface Ru": {"ang": [2.25], "bond_index_ICOBI": [0.14]}}, "height_of_its_lowest_F_over_the_outermost_Al_and_Ru_ang": 1.82, "its_most_changed_bonds_free_and_adsorbed_ang": {"Mo–F": [[1.829, 2.255], [1.829, 2.246], [1.829, 2.085], [1.829, 2.085]]}, "largest_move_in_the_slab_but_for_H_ang": {"Ru": 0.32}, "shortest_distance_to_its_periodic_images_ang": 6.16}, "parts_of_the_energy_eV": {"straining_the_slab": 0.82, "straining_the_adsorbate": 6.94, "between_its_periodic_images_without_the_slab": 0.0, "joining_the_two_in_those_shapes": -11.01}, "rVV10's_term_within_the_whole_eV": -0.55, "bader_charges_e": {"net_on_the_adsorbate's_atoms": -2.3, "at_its_closest_bonds_before_and_after": {"adsorbate Mo (which had bonds to 6 F)": [3.25, 2.19], "surface Al": [1.72, 2.03], "adsorbate F (which had bonds to 1 Mo)": [-0.54, -0.83], "surface Ru": [-1.84, -1.53]}}, "dipole_of_the_free_adsorbate_debye": 0.0, "work_function_clean_and_covered_eV": [4.82, 5.73], "d_band_centre_of_the_clean_site_from_the_fermi_level_eV": {"Ru": -0.92}, "structure": {"about": "In Å, from the slab's nearest atom, with z along the outward normal.", "cell_ang": [[11.907, 0.0, 0.0], [-5.954, 8.42, 0.0], [0.0, 0.0, 27.0]], "adsorbate": ["Mo 2.03 -2.12 1.73", "F 3.94 -2.12 2.03", "F 0.26 -0.73 1.64", "F 2.64 -0.13 1.74", "F 1.31 -2.11 3.47", "F 2.66 -4.11 1.74", "F 0.27 -3.52 1.65"], "nearest_atoms_of_the_slab": ["Al 0.00 0.00 0.00", "Al 0.01 -4.25 0.01", "Al 3.06 -4.33 -0.05", "Al 3.05 0.10 -0.05", "Ru 4.46 -2.12 -0.16", "Ru 1.52 -2.12 -0.51", "Ru -1.46 -2.13 -0.25", "Ru 1.49 2.17 -0.23", "Ru 1.51 -6.42 -0.23", "Ru 4.51 -6.37 -0.22", "Ru 4.51 2.13 -0.22", "Al 5.95 -4.19 -0.20", "Al 5.96 -0.04 -0.20", "Al -2.95 -0.06 -0.19", "Al -2.96 -4.19 -0.18"]}}, "as_the_other_functionals_relaxed_it": {"rev-vdW-DF2": {"lattice_longer_by_percent": 0.5, "bond_from_its_Mo_to_Ru_ang": 2.33}}, "orbital_levels_from_the_vacuum_eV": {"about": "An empty level within 1.2 eV of the vacuum is left out.", "r²SCAN+rVV10": {"free_adsorbate": {"highest_filled": -11.13, "lowest_empty": -6.26}}}, "notes_on_the_results": {"doubts": ["It counts as whole, but has 2 Mo–F bonds stretched by over 18%, and so has gone part of the way to a reaction."]}, "runs_below": "They are those on the slab with its adsorbate, and any that ran out of memory. The references' had like inputs, and are left out with their warnings. The first steps were stopped after six on purpose, which the DFT code can call a failure.", "run_times": ["relaxations with a learned potential, and not DFT (71 atoms): 36 s on one shared H100.", "search for poses with the learned potential PET-MAD-S 1.6.0 and D3 (71 atoms): 592 s on 16 vCPUs (AMD EPYC).", "r²SCAN+rVV10 first steps from several poses in the DFT code, 4 runs (71 atoms): 336 to 454 s each on 8 vCPUs (AMD EPYC, Intel Xeon).", "r²SCAN+rVV10 relaxation, 2 runs (71 atoms): 185 to 237 s each on 8 vCPUs (AMD EPYC, Intel Xeon).", "r²SCAN+rVV10 single point, 2 runs (71 atoms): 423 to 1,149 s each on 8 vCPUs (AMD EPYC, Intel Xeon).", "rev-vdW-DF2 relaxation, 2 runs (71 atoms): 86 to 241 s each on 8 vCPUs (AMD EPYC, Intel Xeon).", "rev-vdW-DF2 single point, 2 runs (71 atoms): 52 to 72 s each on 8 vCPUs (AMD EPYC, Intel Xeon).", "vdW-DF2 relaxation, 2 runs (71 atoms): 300 to 301 s each on 8 vCPUs (AMD EPYC, Intel Xeon).", "vdW-DF2 single point, 2 runs (71 atoms): 62 to 81 s each on 8 vCPUs (AMD EPYC)."]}